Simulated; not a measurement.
{"formula": "GdHoTi2O7", "space_group": "Fd-3m", "property": "random alloy", "of": {"alloy": "(Gd1-xHox)2Ti2O7", "x": 0.5}, "method": {"name": "r²SCAN on a special quasirandom cell of 88 atoms, at 0 K and without the entropy of mixing; the gap is HSE06's without spin–orbit coupling, from that cell's highest filled level to its lowest empty one", "program": "Our DFT code, and icet 4.0 for the arrangement"}, "notes": ["The gap is that of one small arrangement, whose outermost levels may lie on a few atoms, so it can differ in a larger cell.", "Real 4f levels can lie within the gap, and absorb light below it.", "Holding 4f in the core leaves false steps in volume: in our tests on insulators it was about 2% too large with Pr or Nd and 1 to 2% too small with Dy to Tm, against about 0.5% too large with La, Y or Lu. So the end members' difference in size, and the mixing energy that comes from it, can be far off where that difference is small.", "All these orders and moments are of the electrons outside the 4f shells of Ho, which are held in the core. Real 4f moments add to or oppose them, and can outweigh them.", "r²SCAN can choose the wrong magnetic order for an end member, or give one to a crystal that really has none.", "The distances are means over each shared site's 8 nearest atoms in the structure that is given, and leave out any bond that the cell has formed since.", "Ho is calculated as trivalent, with its 4f electrons held in the core, so their moment and levels are left out. Its PAW file is pslibrary's, regenerated with an added f projector that was set by agreement with VASP.", "Holding 4f in the core leaves false steps in formation energy from one lanthanide to the next. In our tests against measurement, and relative to La₂O₃, the sesquioxides in plain r²SCAN are bound too weakly by 0.4 eV for each Pr, 0.25 for Nd and 0.1 for Sm, and too strongly by up to 0.1 for Tb to Er and 0.2 for Tm. Gd's and Lu's, with 4f in the valence, are 0.15 and 0.2 too weak on that scale. The steps are smaller in alloys. A frozen 4f shell overstates the lanthanides' contraction. In our r²SCAN tests against measured cells, insulators' volumes were typically 2% too large with Pr or Nd and 1 to 2% too small with Dy to Tm, against 0.5% too large with Y, La or Lu."], "caution": "Some of these results are doubtful; see the notes after them.", "values": {"band_gap_eV": 4.48, "mixing_energy_meV_per_atom": 0.5, "interaction_parameter_eV_per_shared_site": 0.011, "formation_energy_eV_per_atom": -3.632, "net_spin_moment_without_the_4f_moments_of_Ho_μB_per_atom": 0.0, "mean_sizes_of_spin_moments_in_atomic_spheres_without_the_4f_moments_of_Ho_μB": {"Gd": 6.83}, "density_g_per_cm3": 6.79, "volume_Å3_per_atom": 11.79, "volume_above_vegards_law_percent": 0.2, "mean_lengths_of_the_given_structures_bonds_Å": {"Gd–O": 2.43, "Ho–O": 2.4}}, "structure": {"origin_choice": 2, "cell": {"a": 10.122}, "sites": [[{"Gd": 0.5, "Ho": 0.5}, "16c", 0, 0, 0], ["Ti", "16d", 0.5, 0.5, 0.5], ["O", "8a", 0.125, 0.125, 0.125], ["O", "48f", 0.4211, 0.125, 0.125]], "relaxed_in": "r²SCAN", "starting_structure": "one between the relaxed Gd2Ti2O7 and Ho2Ti2O7, both begun in the structure of Gd2Ti2O7, which is a calculated one from the Materials Project"}, "ground_state": {"method": "r²SCAN", "program": "our DFT code", "energy_above_hull_meV_per_atom": 8}, "notes_on_the_results": {"notes": ["The cell didn't keep the structure that is given, since the atoms of one kind of site moved 0.10 Å together, so its values are those of a distorted form.", "By a learned potential, Gd2Ti2O7 would distort in this structure and gain 2 meV per atom. Its energy and volume leave that out, while the alloy's cell was free to distort, so the mixing energy may be too low, and the departure from Vegard's law may be the distortion's.", "By a learned potential, Ho2Ti2O7 would distort in this structure and gain 1 meV per atom. Its energy and volume leave that out, while the alloy's cell was free to distort, so the mixing energy may be too low, and the departure from Vegard's law may be the distortion's.", "Among measured and predicted phases the hull is of Gd2Ti2O7 (Fd-3m) and Ho2Ti2O7 (P2_1), and lies 7 meV per atom below the end members in this structure, from which the mixing energy is taken.", "The cell's spins were started in the antiferromagnetic order that was found for Gd2Ti2O7. No other start was tried, so a lower state may exist, and a real alloy's spins may be disordered. The mixing energy is taken from each end member's own lowest state, which for Ho2Ti2O7 has no moments.", "The structure is the supercell's average, in Gd2Ti2O7's symmetry, and the atoms lie up to 0.16 Å from its sites. A learned potential took the relaxation's first steps, and DFT finished it.", "The formation energy is relative to ferromagnetic hcp Gd, hcp Ho (taken without spin, though weak 5d moments would lower that metal by about 20 meV per atom in r²SCAN with 4f frozen), ω-Ti (lower in r²SCAN than its usual form) and O₂ molecules."], "on_the_method": {"known_error": "In our tests on 35 oxides of early transition metals to which it gave over 4 eV, HSE06's gap was always wider than the measured one, mostly an edge of absorption, by 1.0 eV on average."}}, "run_times": {"this_property": ["Our DFT code, r²SCAN single point, 4 runs (22 atoms, 4×4×4 k-mesh, spin-polarised): from 10 s to 14 s (both of those: light settings) on 4 vCPUs (AMD EPYC), summing to 47 s.", "Our DFT code, r²SCAN single point, 5 runs (spin-polarised): from 10 s (22 atoms, 6×6×6 k-mesh) to 22 s (44 atoms, 32 k-points, light settings) on 16 vCPUs (AMD EPYC), summing to 80 s.", "Our DFT code, r²SCAN relaxation (22 atoms, 4×4×4 k-mesh, spin-polarised, 5 steps): 10 s on 16 vCPUs (AMD EPYC).", "Our DFT code, r²SCAN single point with band energies, 2 runs (22 atoms, 6×6×6 k-mesh, spin-polarised): 20 s (bands at 8 k-points) and 26 s (bands at 51 k-points) on 16 vCPUs (AMD EPYC).", "The learned potential PET-OMat, first guess at the structure, which DFT may not use (22 atoms): 7 s on 4 vCPUs (Intel Xeon).", "Our DFT code, r²SCAN single point, 2 runs (22 atoms): 16 s (6×6×6 k-mesh) and 17 s (4×4×4 k-mesh, spin-polarised) on 4 vCPUs (Intel Xeon).", "Our DFT code, r²SCAN single point (88 atoms, 45 k-points, spin-polarised): 4.4 min on 16 vCPUs (Intel Xeon).", "Our DFT code, r²SCAN relaxation (22 atoms, 4×4×4 k-mesh, 6 steps): 21 s on 4 vCPUs (Intel Xeon).", "Our DFT code, r²SCAN relaxation (88 atoms, 12 k-points, spin-polarised, 6 steps): 3.7 min on 16 vCPUs (Intel Xeon).", "Our DFT code, r²SCAN single point with band energies, 2 runs (22 atoms, 4×4×4 k-mesh): 6 s (bands at 5 k-points) and 19 s (bands at 20 k-points) on 4 vCPUs.", "Our DFT code, r²SCAN single point with band energies, 3 runs (88 atoms, 45 k-points, spin-polarised): from 4.8 min (bands at 15 k-points) to 10 min (bands at 36 k-points) on 16 vCPUs (Intel Xeon), summing to 21 min.", "The learned potential PET-OMat, relaxations of the shaken end members, with the choice of their supercell (88 atoms): 1.9 min on 4 vCPUs (AMD EPYC).", "icet and the learned potential PET-OMat, search for a special quasirandom structure, and its relaxation to start DFT from (88 atoms): 83 s on 4 vCPUs (AMD EPYC).", "Our DFT code, HSE06 single point with band energies (88 atoms, 8 k-points, bands at 1 k-point, spin-polarised): 2.4 h on 32 vCPUs (AMD EPYC).", "Together these used 86 vCPU-hours.", "Its runs, timed or not, include those on its pure end members."]}}